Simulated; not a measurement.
{"formula": "KZnF3", "space_group": "Pm-3m", "property": "refractive index and optical absorption", "method": {"name": "r²SCAN by independent particles, moved to HSE06's gap, without excitons, local fields, phonons or spin–orbit coupling", "program": "dft", "known_error": "In our tests on 54 crystals with direct gaps over 1.2 eV, it missed the refractive index measured below the gap by 3% on average, while Abbe numbers were about a quarter too high, and absorption near the edge was often only half the measured."}, "notes": ["The onsets rest on HSE06's gap, which is too narrow in such halides, and leave out excitons, which lower a real edge and so take back part of that error. In our tests on five, that gap lay from 1.5 eV under the measured edge of absorption to 0.3 above it.", "The remaining notes are on the crystal's structure and ground state.", "The gap of a halide in r²SCAN is typically 25 to 35% too narrow, by our tests."], "structure": {"cell": {"a": 4.046}, "sites": [["K", "1a", 0, 0, 0], ["Zn", "1b", 0.5, 0.5, 0.5], ["F", "3c", 0, 0.5, 0.5]], "relaxed_in": "r²SCAN", "starting_structure": "a measured one from the Crystallography Open Database"}, "values": {"refractive_index_at_long_wavelengths": 1.48, "electronic_permittivity": 2.19, "refractive_index_at_589_nm": 1.49, "abbe_number": 92, "onset_of_direct_absorption_at_1_per_μm_eV": 8.07, "onset_above_band_gap_eV": 1.71, "onset_of_direct_absorption_at_10_per_μm_eV": 8.27, "direct_absorption_at_589_nm_per_μm": 0, "efficiency_of_an_ideal_solar_cell_0.5_μm_thick_by_direct_absorption_percent": 0.0}, "measured": ["The measured electronic permittivity is 2.17, at room temperature, by infrared reflectivity, on a single crystal (arXiv:2110.13026, 2021).", "Measured: electronic permittivity 2.17 (single crystal, infrared reflectivity at room temperature).", "Measured: electronic permittivity 2.34 (cubic perovskite).", "Measured: refractive index 1.53 (at 589 nm)."], "ground_state": {"method": "r²SCAN", "program": "dft", "energy_above_hull_meV_per_atom": 0, "magnetic_order": "none"}, "notes_on_the_results": {"notes": ["Every transition is moved up by 1.46 eV, which makes the least direct gap 8.07 eV, as in HSE06. The band gap in HSE06 is 6.36 eV, and without phonons nothing is absorbed between the two.", "The transition across r²SCAN's least direct gap, at Γ, is allowed: its Kane energy 2|p|²/m is 7.48 eV, as a mean over polarisations. That is summed over the 3 transitions within about 0.03 eV of the lowest.", "Up to 15 eV, the mean ε₂, smoothed, has peaks of 1.5 at 10.1 eV, 1.3 at 11.0 eV and 1.9 at 13.4 eV."]}, "run_times": {"this_property": ["HSE06 single point with band energies (5 atoms, 5×5×5 k-mesh, bands at 2 k-points): 8 s on 16 vCPUs (Intel Xeon).", "r²SCAN single point with independent-particle optics, 2 runs (5 atoms, 256 k-points): 2 s (1 k-point for the optics, 12 empty bands) and 6 s (18 empty bands) on 4 vCPUs (AMD EPYC).", "Together these used 2.7 vCPU-minutes."]}}